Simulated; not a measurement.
{"title": "H₂O replacing H on (*Si)₃CH, with a second H₂O as the proton's relay, on 4H-SiC(000-1), with one H on each top C atom", "sort": "exchange of an end group", "process": "chemical etching, by neutral molecules or atoms in a vacuum, with no ions, light or solvent", "equation": "(*Si)₃CH + H₂O(g) + H₂O(g) → (*Si)₃C(OH) + H₂(g) + H₂O(g)", "notation": "A star marks an atom that is bound to the rest of the solid, a dot a dangling bond, and (g) one molecule or atom in the gas.", "surface": "4H-SiC(000-1), with one H on each top C atom.", "molecules": ["H₂O, water"], "series": [{"series": "A molecule breaks one of a surface atom's bonds (the proton's relay: H₂O; the surface: 4H-SiC(000-1), with one H on each top C atom; the site: 1; the bond: to H; the atom's end groups: H; the atom's bonds to the solid: 3)", "what_changes": "the etchant", "here": "H₂O"}, {"series": "A molecule breaks one of a surface atom's bonds (the etchant: H₂O; the surface: 4H-SiC(000-1), with one H on each top C atom; the site: 1; the bond: to H; the atom's end groups: H; the atom's bonds to the solid: 3)", "what_changes": "the proton's relay", "here": "H₂O"}, {"series": "A molecule breaks one of a surface atom's bonds (the etchant: H₂O; the proton's relay: H₂O; the atom's end groups: H; the atom's bonds to the solid: 3; the kind of bond: an end group's)", "what_changes": "the surface and its site", "here": "4H-SiC(000-1), with one H on each top C atom; site 1; (*Si)₃CH; bond to H"}], "method": {"slab": "The slab was cut from the bulk crystal, with 4 bilayers and an H-capped back. The lowest bilayer and its H are held. For this record DFT relaxed all but the 36 held atoms of the slab's 120 (Si₄₈C₄₈H₂₄), in a periodic cell of 10.65 by 10.65 Å at 120° (0.98 nm²) that is 27.5 Å high. The cell's sides and the held atoms' places were set beforehand, with our DFT code, another plane-wave PAW code.", "dft": "Plane-wave PAW DFT in VASP 6.6.1, with a cutoff of 500 eV, the Γ point alone, Gaussian smearing of 0.01 eV and a dipole correction. Each gas is one molecule in a box, at the same cutoff. The PAW datasets are VASP's C_GW_new, H_GW, O_GW_new and Si, whose projectors are applied in real space on slabs. Structures were converged on r²SCAN+rVV10's own forces, to 0.03 eV/Å unless a doubt says otherwise, by our optimiser, in which a learned potential only chooses the next point. Each energy is then a single point from a fresh start, with its total moment held at a whole number. Where a closed shell on a slab had orbitals that polarise easily, or a narrow gap, a start with opposed moments was tried too, and a triplet if that won, if the gap was narrow or, in r²SCAN+rVV10, if one atom had filled and empty levels close together. A molecule with a small gap was tried at other total moments. Other methods began from r²SCAN+rVV10's moments, and on a slab kept an open shell's total. The lowest state is given, and that search can miss a lower one. The values in HSE06-D3(BJ), rev-vdW-DF2 and RPBE are such single points on r²SCAN+rVV10's structures, and not those methods' own minima or saddles. RPBE has no dispersion term, so can put a state that dispersion binds, as it does a large adsorbed molecule, far too high. Short launches in RPBE start each run, seed its spins, and print the charges of r²SCAN+rVV10's orbitals, which they then hold still. Their energies and forces, of which VASP can warn, aren't used. HSE06's exact exchange is on VASP's coarser grid (PRECFOCK = Fast), which by an estimate puts about 1% of such cases off by 0.02 to 0.05 eV, or over 10% of a small value.", "search": "Paths were searched with the potential PET-MAD (PET-MAD-S 1.6, learned from r²SCAN without spin), with D3(BJ) added. From 1 choice of reacting atoms it relaxed 363 poses with the bonds half made, tried to climb from 41 of them to saddles, and drove the bonds from 30 other starts, and found 11 paths, repeats included. 3 of the lowest paths were then tried in DFT. A path, or another reaction altogether, may exist. Beside those counts, a second search from 33 new starts, with another learned potential, offered DFT no further path. The lowest product was also sought by a second search, from new starts.", "zero_point_terms": "They are harmonic, from the vibrations of 11 atoms at and around the reacting bonds, with all the others held. DFT's are from central differences of 0.03 Å, which soften the turning of an X–H, so that a free H₂'s or HF's reads up to about 200i cm⁻¹. "}, "known_errors": ["Where 17 saddles from the same search were set against experiments, mostly for small molecules on silicon and metals, r²SCAN+rVV10's energy from the gas was off by 0.38 eV on average (70% of their mean size), and too low in 16. Against seven measured activation energies of eliminations from silanes, halodisilanes and germanes in the gas, r²SCAN+rVV10 with zero-point terms was off by 0.18 eV on average (8%), and missed our mark on the changes between like reactions (0.28 eV off, or about 100% of their mean size). On those molecules ωB97M-V (7%) and CCSD(T) (5%) met our marks. The highest step of one atom's removal didn't predict the measured activation energies of eight whole etches of Si and SiO₂, and missed our mark. Three of those, all by halogens or their atoms, had a stage for which no path to a stable product was found, and the other five were off by 0.8 eV on average (about 80%). These checks, and any counts of repeated searches, are from calculations in our DFT code, another code. The quickest 26 of 28 steps that were searched afresh in both codes had the same sort of outcome, though in one a search found only a part of the path. Their r²SCAN+rVV10 barriers and other energies differed by a mean 0.018 eV (under 2%), and by at most 0.05 eV but for two reaction energies (0.13 and 0.28 eV), whose searches probably found different products. The other 2 weren't compared.", "In a random 44 steps with a whole barrier, a harder search from another seed moved that by a mean 0.04 eV (3%), and lowered no highest saddle by over 0.05 eV, but in two it found only a barrier 0.3 or 0.5 eV (5 or 48%) higher. Of eight with a partial or stray path, it lowered one by 1.05 eV (75% of those barriers' mean). Of 11 with no barrier, it gave a saddle in one. ", "Energies are electronic ones, extrapolated to no smearing, with no zero-point, thermal or entropy terms and no spin–orbit coupling. They hold for this slab and coverage, and the slab's size wasn't varied for this case."], "reacting_bonds": {"mechanism_searched": "The reacting C atom gains OH, and the H atom from which it parts gains H. The proton goes by way of a second H₂O, which takes it and gives up one of its own.", "where_the_product's_search_began": "by a relay", "bonds_to_form": ["C85–O121", "O124–H122", "H109–H125"], "bonds_to_break": ["O121–H122", "O124–H125", "C85–H109"]}, "outcome": "No path for this step was found, so the barrier is unknown. The search ended thus: “The search hadn't ended after 397 DFT calculations.” The product is the lowest that a separate search with the potential found, relaxed by DFT.", "values": [{"quantity": "barrier", "definition": "No path was found.", "eV": null}, {"quantity": "adsorption energy", "definition": "The energy of the adsorbed complex less that of the reactants apart. It's negative where the gas binds, before it reacts. Only places near the reacting sites were searched.", "eV": {"r²SCAN+rVV10": -0.54, "HSE06-D3(BJ)": -0.52, "rev-vdW-DF2": -0.49, "RPBE": -0.05}, "agreement": "The slab's 3 methods with dispersion agree on the sign, and span 0.05 eV, or 9% of r²SCAN+rVV10's value. RPBE, without dispersion, has the same sign as r²SCAN+rVV10.", "zero_point_term_to_add_eV": {"r²SCAN+rVV10": 0.13}}, {"quantity": "reaction energy", "definition": "The energy of the products apart less that of the reactants apart. It's negative where the step releases energy.", "eV": {"r²SCAN+rVV10": 1.43, "HSE06-D3(BJ)": 1.55, "rev-vdW-DF2": 1.28, "RPBE": 1.58}, "agreement": "The slab's 3 methods with dispersion agree on the sign, and span 0.27 eV, or 19% of r²SCAN+rVV10's value. RPBE, without dispersion, has the same sign as r²SCAN+rVV10.", "zero_point_term_to_add_eV": {"r²SCAN+rVV10": -0.2}}], "states": {"about": "All of these are r²SCAN+rVV10's, unless a key names another method. An atom's number is its place in the cell, and a bonded neighbour is any atom within about 1.3 times the sum of the covalent radii, which at a saddle can be a mere contact. Energies count from the surface before the step, with any arriving gas far away. Stiff vibrations are the harmonic ones above 1300 cm⁻¹, of the atoms around the reacting bonds alone. A slab's gap and edges are those of the whole thin slab at its k-points, surface states and underside included, so they aren't the material's own. Where a molecule has no bound empty level, its LUMO is a state of its box. The dipole is the whole cell's, and is positive where its positive end is on top. Bader's charges are from VASP's smooth valence density, in basins that critic2 found, and in tests lay up to 0.23 e from those of our DFT code (about 6% of Si's, and 10% of H's). ", "in_order": [{"state": "the surface before the step", "is": "a minimum", "lengths_Å": {"C85–H109": 1.1}, "stiff_vibrations_per_cm": [2985], "bonded_neighbours_Å": {"C85": "H109 1.10, Si82 1.87, Si73 1.87, Si83 1.87", "H109": "C85 1.10"}, "bader_charges_e": {"C85": -2.11, "H109": 0.02}, "gap_eV": {"r²SCAN+rVV10": 2.93, "HSE06-D3(BJ)": 3.52}, "band_edges_from_the_vacuum_eV": {"r²SCAN+rVV10": {"highest_filled": -4.09, "lowest_empty": -1.16}, "HSE06-D3(BJ)": {"highest_filled": -4.45, "lowest_empty": -0.93}}, "dipole_e_Å": 1.14}, {"state": "the first arriving gas", "is": "a molecule of H₂O", "lengths_Å": {"O121–H122": 0.96}, "stiff_vibrations_per_cm": [1629, 3778, 3882], "bonded_neighbours_Å": {"O121": "H122 0.96, H123 0.96", "H122": "O121 0.96"}, "bader_charges_e": {"O121": -1.25, "H122": 0.62}, "homo_lumo_gap_eV": {"r²SCAN+rVV10": 7.19, "HSE06-D3(BJ)": 7.95}}, {"state": "the second arriving gas", "is": "a molecule of H₂O", "lengths_Å": {"O124–H125": 0.96}, "stiff_vibrations_per_cm": [1629, 3778, 3882], "bonded_neighbours_Å": {"O124": "H125 0.96, H126 0.96", "H125": "O124 0.96"}, "bader_charges_e": {"O124": -1.25, "H125": 0.62}, "homo_lumo_gap_eV": {"r²SCAN+rVV10": 7.19, "HSE06-D3(BJ)": 7.95}}, {"state": "the adsorbed complex", "is": "a minimum off the path, the lowest that was found with the gas whole, which may lie at another site", "energy_eV": -0.54, "lengths_Å": {"O124–H122": 1.88, "O121–H122": 0.97, "O124–H125": 0.97, "H125–H110": 2.05, "H125–H109": 2.11}, "stiff_vibrations_per_cm": [1623, 1661, 3010, 3573, 3710, 3833, 3839], "bonded_neighbours_Å": {"H109": "C85 1.10", "H110": "C86 1.10", "O121": "H123 0.96, H122 0.97", "H122": "O121 0.97", "O124": "H126 0.96, H125 0.97", "H125": "O124 0.97"}, "bader_charges_e": {"H109": 0.03, "H110": 0.0, "O121": -1.3, "H122": 0.66, "O124": -1.27, "H125": 0.65, "sum over the atoms from the gas": -0.02}, "gap_eV": {"r²SCAN+rVV10": 2.93, "HSE06-D3(BJ)": 3.5}, "dipole_e_Å": 1.21}, {"state": "the surface after the step", "is": "a minimum", "lengths_Å": {"C85–O121": 1.48}, "stiff_vibrations_per_cm": [3718], "bonded_neighbours_Å": {"C85": "O121 1.48, Si82 1.89, Si73 1.89, Si83 1.89", "O121": "H123 0.97, C85 1.48"}, "bader_charges_e": {"C85": -1.58, "O121": -1.12}, "gap_eV": {"r²SCAN+rVV10": 2.87, "HSE06-D3(BJ)": 3.46}, "band_edges_from_the_vacuum_eV": {"r²SCAN+rVV10": {"highest_filled": -4.31, "lowest_empty": -1.44}, "HSE06-D3(BJ)": {"highest_filled": -4.71, "lowest_empty": -1.25}}, "dipole_e_Å": 1.0}, {"state": "the first leaving gas", "is": "a molecule of H₂", "lengths_Å": {"H109–H125": 0.74}, "stiff_vibrations_per_cm": [4378], "bonded_neighbours_Å": {"H109": "H125 0.74", "H125": "H109 0.74"}, "bader_charges_e": {"H109": 0.03, "H125": -0.03}, "homo_lumo_gap_eV": {"r²SCAN+rVV10": 10.87, "HSE06-D3(BJ)": 11.46}}, {"state": "the second leaving gas", "is": "a molecule of H₂O", "lengths_Å": {"O124–H122": 0.96}, "stiff_vibrations_per_cm": [1637, 3783, 3887], "bonded_neighbours_Å": {"H122": "O124 0.96", "O124": "H122 0.96, H126 0.96"}, "bader_charges_e": {"H122": 0.61, "O124": -1.24}, "homo_lumo_gap_eV": {"r²SCAN+rVV10": 7.19, "HSE06-D3(BJ)": 7.96}}]}, "structures": {"about": "Positions in Å of the reacting groups and the atoms that hold them, with the vacuum along +z. The minima and saddles are r²SCAN+rVV10's. The slab is periodic in its plane, so two bonded atoms may be printed a cell apart.", "the surface before the step": "Si73 -0.89 4.61 15.04; Si82 -3.55 3.07 15.04; Si83 -3.55 6.15 15.04; C85 -2.66 4.61 15.64; H109 -2.66 4.61 16.74", "the surface after the step": "Si73 -0.88 4.60 15.03; Si82 -3.55 3.07 15.04; Si83 -3.56 6.15 15.03; C85 -2.66 4.61 15.65; O121 -2.68 4.58 17.13; H123 -2.24 5.38 17.44"}, "notes_on_the_results": {"doubts": ["It ends on a hexagonally stacked bilayer, which is one of this polytype's two sorts of terrace."]}, "run_times": ["search for the step's paths with the learned potential PET-MAD and D3(BJ), 2 runs (126 atoms): 7,821 to 18,839 s each on 16 vCPUs (AMD EPYC, Intel Xeon).", "starts for a second search with the learned potential PET-MAD and D3(BJ), 2 runs (126 atoms): 383 to 446 s each on 8 vCPUs (AMD EPYC).", "searches for saddles and their ends with a learned potential, and not DFT, 2 runs (126 atoms): 177 to 269 s each on one shared H100.", "r²SCAN+rVV10 relaxation in VASP, with the learned potential PET-MAD choosing the steps, 11 runs (120 to 126 atoms): 182 to 557 s each on 32 vCPUs (AMD EPYC, Intel Xeon).", "r²SCAN+rVV10 single point in VASP, after a rough start in RPBE, 11 runs (120 to 126 atoms): 177 to 2,376 s each on 32 vCPUs (AMD EPYC, Intel Xeon).", "r²SCAN+rVV10 relaxation of a molecule in VASP, with the learned potential PET-MAD choosing the steps, 3 runs (2 to 3 atoms): 79 to 87 s each on 8 vCPUs (AMD EPYC, Intel Xeon).", "r²SCAN+rVV10 single point of a molecule in VASP, after a rough start in RPBE, 3 runs (2 to 3 atoms): 91 to 146 s each on 8 vCPUs (AMD EPYC).", "r²SCAN+rVV10 search for saddles and their ends in VASP, with the learned potential PET-MAD choosing the steps, 2 runs (126 atoms): 14,426 to 86,450 s each on 32 vCPUs (AMD EPYC, Intel Xeon).", "search for the lowest product with the learned potential PET-MAD and D3(BJ), 2 runs (123 to 126 atoms): 202 to 296 s each on 16 vCPUs (AMD EPYC).", "first guesses at the step's saddles with the learned potential PET-MAD and D3(BJ) (123 atoms): 334 s on 16 vCPUs (AMD EPYC).", "relaxations with a learned potential, and not DFT (121 atoms): 26 s on one shared H100.", "checks of the proposed structures with the learned potential PET-MAD and D3(BJ) (123 atoms): 38 s on 8 vCPUs (AMD EPYC).", "rev-vdW-DF2 single point of a molecule in VASP, after a rough start in RPBE, 3 runs (2 to 3 atoms): 29 to 48 s each on 8 vCPUs (AMD EPYC, Intel Xeon).", "RPBE single point of a molecule in VASP, after a rough start in RPBE, 3 runs (2 to 3 atoms): 14 to 19 s each on 8 vCPUs (Intel Xeon).", "HSE06-D3(BJ) single point of a molecule in VASP, after a rough start in RPBE, 3 runs (2 to 3 atoms): 25 to 43 s each on 8 vCPUs (AMD EPYC, Intel Xeon).", "rev-vdW-DF2 single point in VASP, after a rough start in RPBE, 4 runs (120 to 126 atoms): 113 to 191 s each on 16 vCPUs (AMD EPYC, Intel Xeon).", "RPBE single point in VASP, after a rough start in RPBE, 4 runs (120 to 126 atoms): 86 to 163 s each on 16 vCPUs (AMD EPYC).", "HSE06-D3(BJ) single point in VASP, after a rough start in RPBE, 4 runs (120 to 126 atoms): 250 to 654 s each on 32 vCPUs (AMD EPYC, Intel Xeon).", "r²SCAN+rVV10 force constants by finite differences in VASP, 4 runs (120 to 126 atoms): 1,381 to 10,097 s each on 32 vCPUs (AMD EPYC, Intel Xeon).", "r²SCAN+rVV10 force constants by finite differences in VASP, 3 runs (2 to 3 atoms): 228 to 425 s each on 8 vCPUs (AMD EPYC, Intel Xeon)."]}